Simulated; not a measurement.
{"formula": "Hg2P2Se6", "space_group": "C2/c", "property": "self-trapping of a carrier as a small polaron", "of": {"carrier": "hole"}, "method": {"name": "r²SCAN+rVV10 supercell at one k-point, searched from several distortions in PBEsol, with the carrier's self-interaction avoided by taking its energy from an orbital of the distorted, neutral cell and its forces from a run with a twentieth of it, and corrected for the cell's size", "program": "VASP 6.6.1, with our DFT code for the permittivities, and pydefect 0.10.1 for the correction", "known_error": "In 34 cases in oxides and halides, of which only three were free holes, it agreed with measurement on whether a carrier traps itself."}, "notes": ["Only a few of the crystal's bonds and sites were distorted, so a trap elsewhere isn't ruled out.", "The values leave out spin–orbit coupling.", "The remaining notes are on the crystal's structure and ground state.", "The gap in r²SCAN+rVV10 is typically 20 to 30% too narrow, by our tests."], "structure": {"cell": {"a": 6.572, "b": 11.445, "c": 13.691, "beta": 98.28}, "sites": [["Hg", "8f", 0.1765, 0.0918, 0.4393], ["P", "8f", 0.206, 0.2339, 0.9168], ["Se", "8f", 0.1188, 0.4186, 0.1227], ["Se", "8f", 0.1279, 0.1996, 0.6124], ["Se", "8f", 0.2142, 0.1096, 0.1583]], "relaxed_in": "r²SCAN+rVV10", "starting_structure": "a measured one from the Crystallography Open Database"}, "values": {"trapping_energy_eV": 0.0}, "ground_state": {"method": "r²SCAN+rVV10", "program": "our DFT code", "energy_above_hull_meV_per_atom": 0, "magnetic_order": "none"}, "notes_on_the_results": {"notes": ["The supercell has 60 atoms, and its images lie 11.4 Å apart. In that cell, at one mean-value k-point, away from Γ, VASP relaxed six starting distortions with PBEsol, in which none bound the hole, and then the likeliest of them with r²SCAN+rVV10. In r²SCAN+rVV10, at that k-point, the undistorted cell's highest filled orbital is 85% on Se and 13% on Hg, counting only what lies within spheres about the atoms.", "No self-trapped hole was found. Held on a pair of Se that were 3.60 Å apart, it costs 0.20 eV more than a free hole at the valence-band top, and is on the verge of spreading out. So the trapping energy is given as 0. A large polaron, wider than the cell, isn't ruled out.", "A starting distortion around a single atom was calculated for Se, and for no other element. A lower state may have been missed, since the starting structures covered not the site of Hg."]}, "run_times": {"this_property": ["Our DFT code, r²SCAN single point (20 atoms, 24 k-points): 17 s on 4 vCPUs (AMD EPYC).", "Our DFT code, r²SCAN single point (20 atoms, 105 k-points): 13 s on 16 vCPUs (AMD EPYC).", "Our DFT code, r²SCAN single point with band energies, 2 runs (20 atoms, 24 k-points): 19 s (bands at 23 k-points) and 27 s (bands at 67 k-points) on 16 vCPUs.", "Our DFT code, r²SCAN single point with band energies, 2 runs (20 atoms, 24 k-points): 19 s (bands at 5 k-points) and 24 s (bands at 8 k-points) on 4 vCPUs (AMD EPYC).", "Our DFT code, r²SCAN DFPT Γ-point phonons, permittivity and Born charges with their ground state (20 atoms, 50 k-points, further k-points of its own for the field's response): 1.8 min on 16 vCPUs (AMD EPYC).", "pydefect, finite-size charge corrections: 3 s on 4 vCPUs (AMD EPYC)."]}}